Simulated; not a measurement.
{"formula": "SrBi2Ta2O9", "space_group": "Aea2", "property": "surface energy and band edges", "of": {"face": "(1 0 0)", "termination": "half a plane of O, with SrBi2Ta2O3 at 1.40 Å beneath it as cut"}, "method": {"name": "r²SCAN on a slab, with HSE06 for the band edges that are marked so", "program": "dft", "known_error": "In our tests on ten faces, ionisation energies were on average 0.4 eV off in HSE06 and 0.8 in r²SCAN, and up to 1.1 and 1.7 too low (MgO), and seven faces' affinities 0.3 and 0.4 eV off on average, and up to 0.9 and 1.2; the surface energy is untested."}, "notes": ["The band edges are the crystal's own, and leave out the face's states in the gap.", "The cut leaves half of one plane on each side, and a face that ends in a whole plane can have very different values.", "The slab is bare and stoichiometric. A learned potential (PET-OMat) chose its cut and starting positions, from which r²SCAN relaxed it, with its middle held. A reconstruction may have been missed."], "caution": "Some of these results are doubtful; see the notes after them.", "values": {"surface_energy_J_per_m2": 1.19, "ionisation_energy_eV": 7.17, "electron_affinity_eV": 4.31, "ionisation_energy_hse06_eV": 7.8, "electron_affinity_hse06_eV": 4.07, "gap_at_face_eV": 2.62, "filled_surface_states_above_valence_top_eV": 0.23, "tensile_surface_stress_averaged_over_directions_N_per_m": 0.0, "outer_atoms_move_out_from_slab_middle_A": {"O": -0.19}}, "measured": ["Measured on SrBi2Ta2O9 (Cmc21): electron affinity 3.4 eV (film, XPS)."], "structure": {"cell": {"a": 5.554, "b": 25.159, "c": 5.585}, "sites": [["Sr", "4a", 0, 0, 0], ["Bi", "8b", -0.0065, 0.2003, 0.1081], ["Ta", "8b", -0.0004, 0.0833, 0.5016], ["O", "4a", 0, 0, 0.4866], ["O", "8b", -0.0113, 0.158, 0.477], ["O", "8b", 0.2384, 0.076, 0.2304], ["O", "8b", 0.2405, 0.4256, 0.2508], ["O", "8b", 0.2545, 0.2499, 0.8035]], "relaxed_in": "r²SCAN", "starting_structure": "a calculated one from the Open Quantum Materials Database", "slab": {"atoms": 84, "thickness_A": 16.7, "surface_cell": {"a": 5.59, "b": 12.89, "gamma": 77.5}}}, "ground_state": {"method": "r²SCAN", "program": "dft", "energy_above_hull_meV_per_atom": 5, "magnetic_order": "none"}, "notes_on_the_results": {"notes": ["Relaxing moves O atoms by up to 1.1 Å, so the values are of a face that has rearranged, and may no longer end as it was cut.", "The surface stress isn't converged with thickness: a thinner slab gives 0.2 N/m.", "The cut breaks 8.5 Sr–O (2.66 to 2.78 Å), 5.7 Bi–O (2.17 to 2.50 Å) and 5.7 Ta–O (2.02 Å) bonds per nm², besides 2.8 Bi–O (2.97 Å) contacts, for the two new faces together.", "The values leave out spin–orbit coupling, which takes the crystal's gap from 2.86 to 2.84 eV, and can move both band edges.", "Another cut of this face gives 1.19 J/m².", "The remaining notes are on the crystal's structure and ground state.", "The crystal lies 5 meV per atom above another structure of this formula, a measured one (COD 1525918) in space group Cmc2_1.", "Without spin–orbit coupling, a wide gap in r²SCAN of an oxide of Bi is typically within about 10% of the measured edge of absorption."]}, "run_times": {"this_property": ["The learned potential PET-OMat, first guess at the structure, which DFT may not use (28 atoms): 14 s on 4 vCPUs (Intel Xeon).", "The learned potential PET-OMat, screening and relaxations of candidate slabs, 5 runs: from 3.9 min (at most 128 atoms, 1 face) to 18 min (at most 128 atoms, 13 faces) on 16 vCPUs (AMD EPYC), summing to 41 min.", "r²SCAN single point, 15 runs: from 16 s (28 atoms, 16 k-points, cell with vacuum) to 9.1 min (140 atoms, 35 k-points, cell with vacuum) on 16 vCPUs (AMD EPYC), summing to 28 min.", "r²SCAN single point, 9 runs: from 19 s (28 atoms, 9 k-points, cell with vacuum) to 53 s (28 atoms, 40 k-points) on 4 vCPUs (AMD EPYC), summing to 6.1 min.", "r²SCAN relaxation in a fixed cell, 8 runs (cell with vacuum): from 17 s (28 atoms, 9 k-points, 6 steps) to 59 s (84 atoms, 6 k-points, 8 steps) on 16 vCPUs (AMD EPYC), summing to 5.1 min.", "r²SCAN single point with band energies, 4 runs (cell with vacuum): from 64 s (56 atoms, 16 k-points, bands at 28 k-points) to 2.3 min (84 atoms, 8 k-points, bands at 22 k-points) on 16 vCPUs (AMD EPYC), summing to 6.7 min.", "r²SCAN single point with band energies, 2 runs (28 atoms, bands at 1 k-point): 23 s (32 k-points) and 23 s (20 k-points) on 4 vCPUs (AMD EPYC).", "HSE06 single point with band energies (28 atoms, 32 k-points, bands at 1 k-point): 43 s on 16 vCPUs (AMD EPYC).", "HSE06 single point, 4 runs (cell with vacuum): from 32 s (28 atoms, 9 k-points) to 76 s (56 atoms, 3 k-points) on 16 vCPUs (AMD EPYC), summing to 3.6 min.", "Together these used 23 vCPU-hours.", "These runs were for 6 cuts of its faces together."]}}